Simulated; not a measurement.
{"series": "Capture at the levels of La_Hf–Mg_Hf in monoclinic HfO₂", "what_changes": "the charge", "about": "These values are gathered from the members' own records, and the series may have further members that aren't given here. A pair of members is compared in the methods that have both. The methods disagree on it if two put it in opposite orders, each by more than any stated margin, and it's otherwise too close to tell if one is within that margin. Signs are counted likewise. A percentage is null where the mean size is within the margin. Agreement between methods doesn't show that they're right.", "quantities": [{"quantity": "the level above the valence band, in eV", "methods_and_checks": ["DFT, in supercells of 120 to 224 sites, with the screened hybrid HSE06, r²SCAN with 1/ε∞ of exact exchange (DD-r²SCAN), the middle-range hybrid HISS and plain r²SCAN. Each has its own band edges and its own curves, along the line between the two charges' minima. A small v is a vacancy. HSE06's levels passed their lab check, missing 55 measured ones, mostly in Si, Ge and GaN, by 0.13 eV on average (10% of the gap), while HISS's and r²SCAN's failed it. HSE06's differences within a host missed by 0.14 eV, nearly their own mean size, its only three in oxides were about 0.4 eV too shallow, and no gate oxide or silicon nitride was checked."], "members": [{"member": "(+2/+1)", "note": "+1 is never the stable charge. Its own record has further notes. It's outside the gap in r²SCAN. The search for starts, in HSE06 or r²SCAN, met a state well under its own lowest La_Hf–Mg_Hf(+2), at this charge or another, in which the host had rearranged further or another defect had formed. That state wasn't taken as a start. The search for starts, in HSE06 or r²SCAN, met a state well under its own lowest La_Hf–Mg_Hf(+1), at this charge or another, in which the host had rearranged further or another defect had formed. That state wasn't taken as a start.", "HSE06": 0.47, "DD-r²SCAN": 0.98, "r²SCAN": -0.31}, {"member": "(-1/-2)", "note": "-2 is never the stable charge. Its own record has further notes.", "HSE06": 1.94, "DD-r²SCAN": 2.25, "HISS": 2.56, "r²SCAN": 0.96}, {"member": "(-2/-3)", "note": "-2 is never the stable charge. Its own record has further notes.", "HSE06": 1.86, "DD-r²SCAN": 2.32, "HISS": 2.34, "r²SCAN": 1.2}]}, {"quantity": "the mean of the two charges' relaxation energies, in eV", "methods_and_checks": ["DFT, in supercells of 120 to 224 sites, with the screened hybrid HSE06, r²SCAN with 1/ε∞ of exact exchange (DD-r²SCAN), the middle-range hybrid HISS and plain r²SCAN. Each has its own band edges and its own curves, along the line between the two charges' minima. A small v is a vacancy. These missed their lab check: 20 in HSE06, mostly in GaN, were too large by 0.17 eV on average (53% of their mean), as an offset and not a factor, though changes within a host were good to 28%."], "members": [{"member": "(+2/+1)", "note": "+1 is never the stable charge. Its own record has further notes."}, {"member": "(-1/-2)", "note": "-2 is never the stable charge. Its own record has further notes. HISS's rests on an extended curve. In r²SCAN the relaxation energy of La_Hf–Mg_Hf(-1) is from a calculated point that the curves leave out, where the carrier has partly spread.", "HSE06": 3.24, "DD-r²SCAN": 3.38, "HISS": 3.74}, {"member": "(-2/-3)", "note": "-2 is never the stable charge. Its own record has further notes. r²SCAN's rests on an extended curve.", "HSE06": 1.39, "DD-r²SCAN": 1.46, "HISS": 1.55, "r²SCAN": 1.17}]}, {"quantity": "the classical barrier to capturing an electron, in eV, where the level is in the gap and the curves give one under 2.5", "methods_and_checks": ["DFT, in supercells of 120 to 224 sites, with the screened hybrid HSE06, r²SCAN with 1/ε∞ of exact exchange (DD-r²SCAN), the middle-range hybrid HISS and plain r²SCAN. Each has its own band edges and its own curves, along the line between the two charges' minima. A small v is a vacancy. These missed their lab check: half of 16 in HSE06 were 0.12 to 2.3 eV where the measured activation energy is under 0.09, so a high one doesn't show that the real capture is slow."], "members": [{"member": "(+2/+1)", "note": "+1 is never the stable charge. Its own record has further notes."}, {"member": "(-1/-2)", "note": "-2 is never the stable charge. Its own record has further notes. HSE06's and HISS's rest on an extended curve.", "HSE06": 0.01, "DD-r²SCAN": 0.0, "HISS": 0.02, "r²SCAN": 0.0}, {"member": "(-2/-3)", "note": "-2 is never the stable charge. Its own record has further notes."}]}, {"quantity": "the classical barrier to capturing a hole, in eV, where the level is in the gap and the curves give one under 2.5", "methods_and_checks": ["DFT, in supercells of 120 to 224 sites, with the screened hybrid HSE06, r²SCAN with 1/ε∞ of exact exchange (DD-r²SCAN), the middle-range hybrid HISS and plain r²SCAN. Each has its own band edges and its own curves, along the line between the two charges' minima. A small v is a vacancy. These missed their lab check: half of 16 in HSE06 were 0.12 to 2.3 eV where the measured activation energy is under 0.09, so a high one doesn't show that the real capture is slow."], "members": [{"member": "(+2/+1)", "note": "+1 is never the stable charge. Its own record has further notes."}, {"member": "(-1/-2)", "note": "-2 is never the stable charge. Its own record has further notes.", "HSE06": 0.06, "DD-r²SCAN": 0.02, "HISS": 0.04}, {"member": "(-2/-3)", "note": "-2 is never the stable charge. Its own record has further notes. HSE06's, DD-r²SCAN's, HISS's and r²SCAN's rest on an extended curve.", "r²SCAN": 0.02}]}]}